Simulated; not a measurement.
{"formula": "KRhF6", "space_group": "R-3", "property": "Bader charges", "method": {"name": "r²SCAN, with Bader's analysis of the density", "program": "our DFT code", "known_error": "In our tests on over 100 crystals, our DFT code's and VASP's mean charges of an element differed by 0.01 e in the median, and by about 0.3 e at most, in perchlorates, where our DFT code's match a calculation with all the electrons."}, "notes": ["A Bader charge is not an oxidation state: in a salt it's usually smaller, and in an alloy it also counts how the atoms share the space.", "Our own script averages the atoms' charges, and gives any maximum of the density on a bond between two like atoms of a non-metal or metalloid to those atoms.", "The remaining notes are on the crystal's structure and ground state.", "r²SCAN can choose the wrong magnetic order, or give one to a crystal that really has none."], "caution": "The crystal's structure or ground state is in some doubt; see the notes after the results.", "structure": {"cell": {"a": 7.405, "c": 7.244}, "sites": [["K", "3a", 0, 0, 0], ["Rh", "3b", 0, 0, 0.5], ["F", "18f", 0.0639, 0.2288, 0.651]], "relaxed_in": "r²SCAN", "starting_structure": "a calculated one from the Materials Project"}, "values": {"mean_charges_e": {"K": 0.93, "Rh": 2.28, "F": -0.54}, "mean_basin_volumes_Å3": {"K": 19.1, "Rh": 9.4, "F": 14.4}}, "ground_state": {"method": "r²SCAN", "program": "our DFT code", "energy_above_hull_meV_per_atom": 0, "magnetic_order": "antiferromagnetic"}, "notes_on_the_results": {"notes": ["The remaining notes are on the crystal's structure and ground state.", "In its magnetic order, a distortion strains the crystal by up to 1.1% and shifts atoms by up to 0.03 Å, which is averaged out in the structure that is given.", "Without a U, the gap in r²SCAN of a compound with moments on an open d shell can be several times too narrow.", "The ground state leaves out spin–orbit coupling, which is strong on Rh, and can change or remove the moments, and with them the order and any gap."]}, "run_times": {"this_property": ["Our DFT code, r²SCAN single point with Bader charges (16 atoms, 160 k-points, spin-polarised): 26 s on 16 vCPUs (AMD EPYC)."]}}